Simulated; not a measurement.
{"formula": "Li4BiSc3S8", "space_group": "R-3m", "property": "relaxed structure and formation energy", "method": {"name": "r²SCAN", "program": "dft", "known_error": "On compounds other than oxides and halides in our tests, it missed measured formation enthalpies by 0.06 eV per atom and volumes by 1.6% on average. Its competing phases and elements may have used any of our builds. Put on one zero, their energies agreed within 0.13 meV per atom in nine of ten, but about one magnetic run in fifty ended in another state."}, "notes": ["A learned potential took the relaxation's first steps, and DFT finished it. No distortion of lower symmetry was looked for, except any that an order of spins or orbitals brings, so the crystal may be unstable against one.", "The values with spin–orbit coupling rest on a further run, with no atom moved. All the others leave it out. In our tests on four compounds of Pb, formation energies lay 0.12 eV per atom below measured enthalpies on average without the coupling, and 0.03 below with it.", "The hull is built from a list of measured and predicted phases of these elements, in the same method. Most of those were relaxed by a learned potential and then loosely by DFT, which in a few left the potential's cell as it was.", "In our tests the cohesive energies of 22 transition metals missed by 0.4 eV per atom on average, and a compound carries its elements' errors in proportion.", "Without spin–orbit coupling, which lowers free atoms of Tl, Pb, Bi and Po, the cohesive energy is too high.", "A label such as Li1 counts that element's sites, in the structure's order.", "Our list of phases has no other structure of this formula, so none was compared."], "caution": "Some of these results are doubtful; see the notes after them.", "values": {"formation_energy_eV_per_atom": -1.708, "energy_above_hull_meV_per_atom": 21, "cohesive_energy_eV_per_atom": 4.48, "band_gap_eV": 1.78, "density_g_per_cm3": 3.45, "volume_Å3_per_atom": 18.91, "magnetic_order": "none", "formation_energy_with_spin_orbit_eV_per_atom": -1.685, "band_gap_with_spin_orbit_eV": 1.75, "dimensions_of_bonding": 3, "is_polar": false, "nearest_neighbours_Å": {"Li–S": 2.59, "Sc–S": 2.6, "Bi–S": 2.74}, "neighbours": {"Li1": "6 S at 2.59 Å [LiS₆ octahedron]", "Li2": "6 S (2 at 2.71 and 4 at 2.73 Å) [LiS₆ octahedron, angles 87 to 93°]", "Bi": "6 S at 2.74 Å [BiS₆ octahedron]", "Sc": "6 S (4 at 2.60 and 2 at 2.62 Å) [ScS₆ octahedron, angles 87 to 93°]", "S1": "3 Sc at 2.62 Å and 3 Li at 2.71 Å", "S2": "3 Li (1 at 2.59 and 2 at 2.73 Å), 2 Sc at 2.60 Å and 1 Bi at 2.74 Å"}, "shortest_distances_of_other_pairs_Å": {"Li–Bi": 3.76, "Li–Sc": 3.76, "Li–Li": 3.78, "Bi–Sc": 3.78, "Sc–Sc": 3.78}, "lowest_mixture_of_other_formulas": [{"formula": "LiScS2", "space_group": "R-3m", "share_of_atoms": 0.75, "formation_energy_eV_per_atom": -2.023, "structure_is_from": "the Materials Project"}, {"formula": "LiBiS2", "space_group": "R-3m", "share_of_atoms": 0.25, "formation_energy_eV_per_atom": -0.849, "structure_is_from": "the Materials Project"}], "energy_above_that_mixture_meV_per_atom": 21}, "structure": {"cell": {"a": 7.554, "c": 18.369}, "sites": [["Li", "3a", 0, 0, 0], ["Li", "9e", 0.5, 0, 0], ["Bi", "3b", 0, 0, 0.5], ["Sc", "9d", 0.5, 0, 0.5], ["S", "6c", 0, 0, 0.2457], ["S", "18h", 0.1581, 0.8419, 0.0849]], "relaxed_in": "r²SCAN", "before_relaxation": {"source": "a calculated one from the Alexandria database", "space_group": "R-3m", "cell": {"a": 7.568, "c": 18.402}, "sites": [["Li", "3a", 0, 0, 0], ["Li", "9e", 0.5, 0, 0], ["Bi", "3b", 0, 0, 0.5], ["Sc", "9d", 0.5, 0, 0.5], ["S", "6c", 0, 0, 0.2459], ["S", "18h", 0.1579, 0.8421, 0.0845]]}}, "notes_on_the_results": {"notes": ["Through its 6 S, Li1 shares edges with 6 Li and 6 Sc, and corners with 6 Bi. Through its 6 S, Li2 shares edges with 6 Li, 2 Bi and 4 Sc, and corners with 6 Sc. Through its 6 S, Bi shares edges with 6 Li and 6 Sc, and corners with 6 Li. Through its 6 S, Sc shares edges with 6 Li, 2 Bi and 4 Sc, and corners with 6 Li.", "The formation energy is relative to bcc Li, rhombohedral Bi, hcp Sc (ferromagnetic in r²SCAN, unlike the real metal; the moments lower that metal by about 40 meV per Sc atom) and orthorhombic S₈.", "No moments survive from a start with parallel spins.", "Whether the band gap is direct is left open, since the calculated cell is nearly 4 copies of a smaller one, whose bands it folds together.", "Spin–orbit coupling narrows the gap in r²SCAN little, if at all. In our tests on such compounds of Pb, Bi or Po, that gap was typically 20 to 30% narrower than HSE06's, which may itself be too wide."]}, "run_times": {"relaxation_and_ground_state": ["The learned potential PET-MAD, first guess at the structure, which DFT may not use (16 atoms): 17 s on 4 vCPUs (AMD EPYC).", "r²SCAN single point, 3 runs (16 atoms): from 6 s (3×3×3 k-mesh) to 19 s (5×5×5 k-mesh) on 4 vCPUs (Intel Xeon), summing to 32 s.", "r²SCAN relaxation (16 atoms, 3×3×3 k-mesh, 5 steps): 10 s on 4 vCPUs (Intel Xeon).", "r²SCAN single point with band energies, 2 runs (16 atoms, 3×3×3 k-mesh): 13 s (bands at 33 k-points) and 13 s (bands at 9 k-points) on 4 vCPUs (Intel Xeon).", "r²SCAN+SOC single point with band energies (16 atoms, 3×3×3 k-mesh, bands at 10 k-points): 9 s on 16 vCPUs (Intel Xeon).", "Together these used 8.1 vCPU-minutes."]}}